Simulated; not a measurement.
{"formula": "GaF3", "space_group": "Cmcm", "property": "dielectric response", "method": {"name": "r²SCAN perturbation theory, at 0 K", "program": "dft", "known_error": "In our tests against measurements, in r²SCAN, electronic permittivities of main-group and closed-shell compounds were typically 4% too high (65 crystals), and static ones under 20 were 4% off (85, mostly measured at room temperature)."}, "notes": ["The indices and the reflectance, at normal incidence, hold well below the gap and above the vibrations, and the polarisability is by Clausius and Mossotti's relation. A single permittivity is a mean over directions, and the single index and the reflectance follow from the mean electronic permittivity. The principal indices are listed lowest first, and the birefringence is their spread.", "Tensors have x along a and y in the plane of a and b, and a Born tensor is that of the atom at its site's listed position, with a row for each direction of the field. An element's sites are numbered in the structure's order.", "The listed frequencies are harmonic, at Γ and transverse, with each degenerate set given once. Stability away from Γ wasn't calculated.", "The remaining notes are on the crystal's structure and ground state.", "The gap of a halide in r²SCAN is typically 25 to 35% too narrow, by our tests."], "structure": {"cell": {"a": 7.204, "b": 12.325, "c": 7.284}, "sites": [["Ga", "4a", 0, 0, 0], ["Ga", "8d", 0.25, 0.25, 0], ["F", "4c", 0, 0.0413, 0.25], ["F", "8f", 0, 0.2841, 0.0512], ["F", "8g", 0.2098, 0.7163, 0.25], ["F", "16h", 0.1862, 0.104, 0.5468]], "relaxed_in": "r²SCAN", "starting_structure": "a calculated one from the Materials Cloud three-dimensional crystals database, as copied in the data set Massive Atomic Diversity"}, "values": {"static_permittivity": 5.22, "electronic_permittivity": 2.03, "ionic_permittivity": 3.19, "refractive_index": 1.42, "principal_refractive_indices": [1.42, 1.421, 1.431], "birefringence": 0.01, "reflectance_below_the_gap": 0.031, "electronic_polarisability_Å3_per_formula_unit": 3.28, "static_permittivity_tensor": [[5.19, 0, 0], [0, 5.02, 0], [0, 0, 5.44]], "electronic_permittivity_tensor": [[2.02, 0, 0], [0, 2.02, 0], [0, 0, 2.05]], "born_charges_e": [{"site": "Ga1", "mean": 3.14, "tensor": [[2.76, 0, 0], [0, 3.47, -0.24], [0, 0.22, 3.21]]}, {"site": "Ga2", "mean": 3.15, "tensor": [[3.31, 0.36, -0.1], [0.33, 2.93, 0.13], [0.11, -0.18, 3.22]]}, {"site": "F1", "mean": -1.07, "tensor": [[-0.58, 0, 0], [0, -0.8, 0], [0, 0, -1.81]]}, {"site": "F2", "mean": -1.05, "tensor": [[-1.8, 0, 0], [0, -0.65, -0.04], [0, 0, -0.71]]}, {"site": "F3", "mean": -1.06, "tensor": [[-0.72, 0.06, 0], [0.06, -0.65, 0], [0, 0, -1.81]]}, {"site": "F4", "mean": -1.04, "tensor": [[-0.94, -0.49, -0.03], [-0.48, -1.48, 0.01], [-0.02, 0.01, -0.7]]}], "infrared_active_frequencies_cm-1": [81, 99, 103, 154, 159, 177, 187, 192, 195, 201, 206, 207, 221, 228, 233, 246, 260, 286, 307, 365, 372, 372, 383, 397, 407, 414, 426, 552, 557, 559, 561, 569, 583], "permittivity_that_each_adds": [0.0, 0.0, 0.0, 0.03, 0.09, 0.0, 0.01, 0.01, 0.01, 0.3, 0.62, 0.02, 0.87, 0.08, 0.2, 0.01, 0.08, 0.0, 0.02, 0.01, 0.0, 0.02, 0.06, 0.01, 0.02, 0.08, 0.04, 0.0, 0.19, 0.18, 0.0, 0.19, 0.0], "other_optical_frequencies_cm-1": [77, 89, 103, 112, 138, 158, 170, 179, 189, 190, 205, 216, 222, 226, 238, 243, 257, 266, 318, 322, 326, 340, 358, 388, 415, 418, 423, 425, 551, 559, 577, 591, 614, 618, 653, 656], "highest_polar_longitudinal_frequency_cm-1": 661}, "measured": ["Measured on GaF3 (R-3c): refractive index 1.457 (at 589 nm, only one index listed).", "Measured on GaF3 (R-3c): refractive index 1.457 (at 589 nm)."], "ground_state": {"method": "r²SCAN", "program": "dft", "energy_above_hull_meV_per_atom": 10, "magnetic_order": "none"}, "notes_on_the_results": {"notes": ["Of the 3.19 that the ions add to the mean permittivity, 0.87 comes from the vibration at 221 cm⁻¹ (kinetic energy 62% F and 38% Ga), 0.62 from that at 206 cm⁻¹ (63% F and 37% Ga) and 0.30 from that at 201 cm⁻¹ (68% F and 32% Ga). The polar vibrations' mean frequency, weighted by what each adds and taken over inverse squares, is 239 cm⁻¹.", "The lowest optical vibration's kinetic energy is 60% Ga and 40% F, and the highest one's 100% F.", "The structure's symmetry forbids piezoelectricity.", "The remaining notes are on the crystal's structure and ground state.", "The crystal lies 10 meV per atom above another structure of this formula, a measured one (COD 8100893) in space group R-3c."]}, "run_times": {"this_property": ["r²SCAN DFPT Γ-point phonons, permittivity and Born charges with their ground state (24 atoms, 36 k-points, further k-points of its own for the field's response): 57 s on 16 vCPUs (AMD EPYC)."]}}